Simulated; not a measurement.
{"formula": "BaCaPdSi3", "space_group": "Fmmm", "property": "orbital make-up of the electronic states", "method": {"name": "r²SCAN, with Löwdin's projections of the states", "program": "our DFT code", "known_error": "In our tests on 61 crystals, our DFT code and VASP agreed within 0.05 eV on a centre and 1 point on a share nine times in ten, but another choice of orbitals often changes a share by 10 to 60% of itself, and typically moves a centre by 0.1 eV, or by 0.3 for an early metal's d and 0.7 for a metal's p."}, "notes": ["Our DFT code projects the states on free atoms' orbitals, made orthogonal by Löwdin's method, and our own script averages over energy, so counts and shares are approximate.", "A shell's centre is the mean energy of the middle 80% of its filled states, over all its element's atoms, and its marks are the means around their 10% and 90% points. Its count includes its share of the bonds, so a formally empty shell has one too.", "Energies are from the Fermi level, and states are counted down to −12 eV, or −17 for Ba 5p and Si 3p. A shell may have gaps between its marks, so its centre is a mean and needn't be a level. Weight in a distant band can pull a mark far out, and the centre too.", "Densities of states are of both spins, and are converged to about 5%, except beside narrow peaks and in dips. Those at the Fermi level are averaged over about 0.1 eV, so beside a steep edge they take in its tail.", "The rest of the states lies in shells that aren't named, such as most elements' outer s, or in no orbital, as between the atoms. Most metals' empty p shells aren't projected on, so their neighbours' counts and shares take in part of that weight.", "The empty d shells of Ba and Ca are projected on for the shares, and not for the counts.", "The d shells of Ba and Ca are wide enough to take in part of the neighbours' states, so their weight at the Fermi level can be too high.", "These states are calculated without spin–orbit coupling, which would split Ba 5p."], "structure": {"cell": {"a": 8.39, "b": 9.445, "c": 14.274}, "sites": [["Ba", "8h", 0, 0.2465, 0], ["Ca", "8f", 0.25, 0.25, 0.25], ["Pd", "8i", 0, 0, 0.1687], ["Si", "8i", 0, 0, 0.3325], ["Si", "16n", 0.2468, 0, 0.4127]], "relaxed_in": "r²SCAN", "starting_structure": "a calculated one from the Open Quantum Materials Database"}, "values": {"filled_shells": {"Ba 5p": {"electrons_per_atom": 6.0, "centre_eV": -13.1, "lower_mark_eV": -13.4, "upper_mark_eV": -11.5}, "Pd 4d": {"electrons_per_atom": 9.4, "centre_eV": -3.24, "lower_mark_eV": -4.5, "upper_mark_eV": -1.7}, "Si 3p": {"electrons_per_atom": 3.3, "centre_eV": -2.61, "lower_mark_eV": -6.8, "upper_mark_eV": -0.5}}, "states_at_the_fermi_level_per_eV_per_atom": 0.39, "mean_states_per_eV_per_atom_in_ranges_from_the_fermi_level": {"−1.5 to 0 eV": 0.61, "−0.3 to 0 eV": 0.41, "0 to 0.3 eV": 0.41, "0 to 1.5 eV": 0.31}, "shares_at_the_fermi_level_percent": {"Si 3p": 53, "Ba 5d": 17, "Ca 3d": 10, "Pd 4d": 10, "the rest": 10}, "states_at_the_fermi_level_per_eV_per_atom_of_its_element": {"Ba 5d": 0.4, "Ca 3d": 0.24, "Pd 4d": 0.23, "Si 3p": 0.41}}, "ground_state": {"method": "r²SCAN", "program": "our DFT code", "energy_above_hull_meV_per_atom": 40, "magnetic_order": "none"}, "notes_on_the_results": {"notes": ["Within 1.5 eV of the Fermi level the density of states, per eV and atom and averaged over about 0.1 eV, is highest (0.82) at −1.30 eV. It stays above half of that from −2.08 to −0.18 eV, which reaches beyond those 1.5 eV. Within 1.5 eV of the Fermi level it is lowest (0.15) at +0.45 eV."]}, "run_times": {"this_property": ["Our DFT code, r²SCAN single point with density of states, 2 runs (12 atoms, 6×6×6 k-mesh, 12×12×12 k-mesh for the density of states): 26 to 39 s each on 16 vCPUs (AMD EPYC).", "Of these, the runs added for the analysis of the shells (methods run: r²SCAN) used 10 vCPU-minutes.", "Of these, the runs added for the analysis of the Fermi level (methods run: r²SCAN) used 6.9 vCPU-minutes.", "A calculation may also rest on runs that weren't added for it."]}}